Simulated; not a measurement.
{"formula": "Ni2FeGa", "space_group": "I4/mmm", "property": "magnetocrystalline anisotropy and orbital moments", "method": {"name": "r²SCAN with spin–orbit coupling, in the projected form, by second variation, summed by tetrahedra", "program": "dft", "known_error": "On 20 ferromagnetic metals in our tests, given their measured structures and orders, it had the measured easy direction for 16 and the anisotropy constant within a factor of two for 10, but another order can reverse its sign. r²SCAN has no unique form for spins that can tilt. On 60 random magnets with small cells, in the DFT code but with smearing, older PAW data and coarser k-meshes, the spin–orbit part in its multicollinear form, which we trust less, differed from the projected form's by a median of 21%, and had the other sign for 6. In the projected form, second variation came within 10% of self-consistent runs for 56 of the 58 of those that had both."}, "notes": ["The anisotropy is for 0 K, and includes the dipolar energy. We haven't tested the orbital moments against measurements.", "The remaining notes are on the crystal's structure and ground state.", "r²SCAN puts the magnetic metals Cr, Fe and Co too low in energy beside many of their compounds, so one that has been made can seem unstable, most of all where that element is among its competing phases.", "r²SCAN can give a metal moments that are too large, or that the real one lacks, and can choose the wrong order."], "structure": {"cell": {"a": 3.804, "c": 6.445}, "sites": [["Ni", "4d", 0, 0.5, 0.25], ["Fe", "2a", 0, 0, 0], ["Ga", "2b", 0, 0, 0.5]], "relaxed_in": "r²SCAN", "starting_structure": "a calculated one from the Alexandria database"}, "values": {"anisotropy_constant_MJ_per_m3": -0.87, "anisotropy_energy_meV_per_magnetic_atom": -0.085, "easy_plane_at_right_angles_to": "c", "direction_is_clear_of_the_k_point_error": true, "field_that_turns_it_out_of_the_plane_T": 2.1, "spin_magnetisation_T": 1.05, "orbital_moments_μB": {"spins along c": {"Ni": 0.048, "Fe": 0.045, "Ga": -0.003}, "spins along a": {"Ni": 0.037, "Fe": 0.047, "Ga": -0.001}}}, "measured": ["Measured on Ni2FeGa (orthorhombic martensite): saturation moment per atom 0.792 μB (5 K)."], "ground_state": {"method": "r²SCAN", "program": "dft", "energy_above_hull_meV_per_atom": 24, "magnetic_order": "ferromagnetic"}, "notes_on_the_results": {"notes": ["Spin–orbit coupling is added to the collinear state by second variation. In r²SCAN the spin moments within atomic spheres are Ni 0.61, Fe 3.11 μB. The magnetic atoms are taken to be those of Ni and Fe.", "The spins lie in the plane at right angles to c. Along c they cost 0.085 meV per magnetic atom more, so K = −0.87 MJ/m³, to within about 0.05 from the k-points and how they are summed.", "In meV per magnetic atom, the energy along a less that along c is made of −0.079 from spin–orbit coupling in second variation with smearing, −0.009 from removing the smearing and +0.003 from the dipolar fields between the atoms (without a sample's shape). Half the change in each element's spin–orbit energy is Ni −0.069, Fe −0.010, Ga +0.000. That splits what two elements cause together equally between them, and would add up to the first part if second order were exact.", "Orbital moments are means over a site's atoms, projected on orthogonalised (Löwdin) atomic orbitals, in second variation, and positive where parallel to the atom's spin.", "As a magnet it has no easy axis, and so no magnetic hardness.", "The dipolar part is summed over the spin density of the run without spin–orbit coupling. It leaves out each atom's field on itself, taking an atom to be all the points that lie nearest to it. With touching spheres as the atoms, it would be +0.004 meV per magnetic atom, in place of +0.003.", "In its projected form, r²SCAN sees the spin density only along the direction that is being tested, so a tilt of the spins away from that direction has no exchange field.", "The finest k-mesh has 6,912 points. The directions' energies are summed on it by tetrahedra, which have no smearing but converge more slowly with the k-mesh. The density, the spin and orbital moments and the elements' shares have a Gaussian smearing of 0.1 eV. The PAW data and the cutoff, of 561 eV, are the defaults of the DFT code."]}, "run_times": {"this_property": ["r²SCAN single point (4 atoms, 864 k-points, spin-polarised): 13 s on 4 vCPUs (Intel Xeon).", "NumPy and SciPy, dipolar sum over the spin density: 2 s on 4 vCPUs (Intel Xeon).", "r²SCAN single point with force-theorem magnetic anisotropy, continued from the converged state (4 atoms, 864 k-points, 6,912-point k-mesh for the non-self-consistent bands, spin-polarised): 66 s on 4 vCPUs (Intel Xeon).", "Together these used 5.4 vCPU-minutes."]}}